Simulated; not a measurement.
{"formula": "ZnF2", "space_group": "P4_2/mnm", "property": "the elastic constants, and the bulk, shear and Young's moduli", "method": {"name": "small strains, starting from the crystal as relaxed in r²SCAN+D4", "program": "our DFT code", "run_in": "r²SCAN+D4", "as_run": ["Our DFT code strained the relaxed crystal, in r²SCAN+D4."], "in_general": "The cell is strained slightly along each independent direction, its atoms are relaxed, and the elastic constants are read from the stresses, in the ground state's own method and magnetic order. The moduli are Hill's means for a dense polycrystal at 0 K. They say how a perfect crystal gives at first, and nothing of when it yields or breaks. Our DFT code, VASP or ABINIT gives the forces and stresses, and our own scripts fit the constants to them. Outside our DFT code they also relax the atoms, and they correct VASP's stress for its cutoff."}, "notes": ["Our DFT code strained the relaxed crystal, in r²SCAN+D4."], "caution": "Some of these results are doubtful; see the notes after them.", "values": {"bulk_modulus_in_GPa": 119, "shear_modulus_in_GPa": 36, "Young's_modulus_in_GPa": 99}, "structure": {"cell": {"a": 4.691, "c": 3.123}, "sites": [["Zn", "2a", 0, 0, 0], ["F", "4f", 0.303, 0.303, 0]], "relaxed_in": "r²SCAN+D4", "starting_structure": "a measured one from the Crystallography Open Database"}, "notes_on_the_results": {"notes": ["Elastic constants in GPa (atoms relaxed under strains of about 1%, x along a and y in the plane of a and b): C₁₁ = 132, C₁₂ = 109, C₁₃ = 99.3, C₃₃ = 208, C₄₄ = 38.3, C₆₆ = 87.8.", "A polycrystal, by Hill's mean: bulk modulus 119 GPa, shear modulus 36.3 GPa, Young's modulus 98.8 GPa, Poisson's ratio 0.36. The crystal is so anisotropic that the mean is only a rough guide, since Reuss's and Voigt's bounds put the shear modulus between 28.7 and 43.8 GPa.", "A scan of these strained cells with the program dftd4 found no sharp step in D4."]}, "run_times": {"this_calculation": ["Our DFT code, r²SCAN+D4 relaxation in a fixed cell for the elastic constants, 5 runs (6 atoms, 250 k-points): from 3 s (1 step) to 60 s (5 steps) on 4 vCPUs (Intel Xeon), summing to 3.3 min.", "dftd4, D4 dispersion coefficients under strain (6 atoms): 1 s on 4 vCPUs (AMD EPYC).", "Together these used 13 vCPU-minutes."]}}